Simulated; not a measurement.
{"material": "amorphous SiO₂/largely crystalline HfO₂ with an oxide layer of 50% Al and 50% Dy, at 3.6×10¹⁴ cations/cm²", "family": "thinner and thicker dipole layers between amorphous silica and largely crystalline hafnia", "design": {"dopant": "Al", "codopant": "Dy", "share": 50, "cations": 4}, "added_cations_1e14_per_cm2": {"Al": 1.81, "Dy": 1.81}, "method": "Learned potentials made this structure. NEP89 quenched the two films, and PET-MAD relaxed them, and then, with every mass set to 25 u, melted the middle of the stack at 5000 K, held it at 3200 K for 4.5 ps, cooled it to 1400 K in 9 ps and then to 100 K, and relaxed it. r²SCAN in our DFT code at 500 eV (PAW, Γ point, dipole correction) then relaxed it for up to 12 steps, towards 0.12 eV/Å. Atoms tagged 0 stayed where the potentials put them, and those tagged 2 moved as one body. The undoped stacks' and crystalline oxides' values were calculated beforehand in our DFT code, with the same PAW files. A threshold shift is the vacuum step of a blank, which is the same stack with a layer of HfO₂, less this stack's. The learned potential is poor for open 4f shells, so it melted Y in place of Dy, and only the DFT relaxation tells the two apart. There Dy is trivalent, with its 4f electrons held in the core, so their levels are left out of the gap. The blank's layer has as many cations as this one. What HSE06 adds to the blank is taken from a blank with eight. No cell was tested for whether bonds still join the silica to the hafnia.", "check_against_measurements": "At this dose the method failed its check. With La, Al and Y, mean shifts from the blank were 0.165 V off, where predicting no shift gives 0.166, though the three came out in the measured order. From the stack with no layer, which wasn't the check's zero, they were 0.05 V off. The measured values were interpolated or scaled from other doses, and the other elements and quantities are unchecked at this one. Measured with Al alone, in other stacks: +40 mV for each 10¹⁴/cm² (Suarez-Segovia et al., IEEE Electron Device Letters), and +0.12 V for 0.56 nm of its oxide (Zheng et al., IEEE Transactions on Electron Devices, 2022). Measured with Dy alone, in other stacks: about −0.25 V from a 1 nm cap, of which an unknown share reached the interface (Van Elshocht et al., Journal of Vacuum Science and Technology B 27, 209, 2009).", "limits": "There is no silicon channel, gate metal or fixed charge, and the layer was put at the interface by hand. The potentials have no explicit long-range electrostatics. PET-MAD's energies favour large dipoles more than r²SCAN's do, so it probably exaggerates differences between layers. The slab's free faces can set its gap. The melt's height is fixed by an assumed volume for each oxide, which the added thickness mostly repeats.", "note": "This is one small glass. Its step scatters from glass to glass by 0.6 to 1.2 V, depending on the layer, so only the mean of many is a prediction. A state's shares are as our DFT code divides it among the atoms, and another division would give other shares.", "caution": "Some of these results are doubtful; see the notes after them.", "zero_of_the_shifts": "The blank only adds HfO₂ to HfO₂, which should shift nothing, yet its vacuum step lies 0.21 ± 0.05 V from that of the stack with no layer, for an unknown cause. So the zero of these shifts is unsure by about that much, and those from the blank were mostly more negative than the measured ones. This layer's mean shift is negative from the blank and positive from the stack with no layer, so the calculation doesn't show which way it moves a threshold.", "threshold_shift_of_all_cells_V": {"mean": -0.112, "standard_error": 0.088, "cells": 124, "mean_from_the_stack_with_no_layer": 0.103}, "r2SCAN": {"vacuum_step_hafnia_less_silica_eV": -2.293, "slab_gap_eV": 4.027, "highest_filled_state_shares": {"Si": 0.03, "O": 0.96, "Hf": 0.0, "Dy": 0.0, "Al": 0.01}, "lowest_empty_state_shares": {"Si": 0.0, "O": 0.42, "Hf": 0.58, "Dy": 0.0, "Al": 0.0}, "threshold_shift_V": 0.937, "largest_force_left_eV_per_angstrom": 0.103, "dopants": {"Al": {"effective_coordination_number": 4.4, "oxygen_bond_angstrom": 1.812, "share_of_its_oxygens_on_Si": 0.67, "share_of_its_oxygens_on_Hf": 0.56}, "Dy": {"effective_coordination_number": 4.7, "oxygen_bond_angstrom": 2.271, "share_of_its_oxygens_on_Si": 0.56, "share_of_its_oxygens_on_Hf": 0.78}}, "Si_O_Si_bridges": 42, "oxygens_on_one_Si": 12, "O_O_bonds": 0}, "structure_from_the_learned_potentials": {"cell_angstrom": [10.5, 10.5, 28.0], "elements": "Si Si O O O O Si Si O Si Si Si O O Si O O O O O Si Si Si O Si Si O O Si Si O Si O O O O O Si Si O O O O O O O O O O O Si O Si O O O Si O O O Si O O O O O O O O Si Si O O O O O O O O Hf Hf O Hf Hf O O Hf O O Hf Hf O O O Hf O O O O O O O Hf O O Hf Hf Hf Hf O O Hf Hf O O O Hf Hf O O O O O O Hf O O Hf Hf O O O O Hf O O Hf O O O Hf O Hf O O Dy O O O Dy Al Al O O", "tags": "0101000101110111110101010110000011101111000110111011010110100001100110101222221122222221122112121212111111122221122122211121221212122111112211111111111111", "positions_angstrom": [[0.085, 1.847, 6.407], [1.006, 8.107, 9.405], [5.733, 1.923, 9.069], [2.276, 3.349, 14.206], [9.48, 2.924, 5.775], [9.494, 8.159, 6.346], [8.336, 3.964, 6.402], [7.563, 0.431, 14.148], [6.788, 7.422, 6.117], [3.353, 3.271, 11.465], [6.956, 1.474, 10.009], [2.16, 8.661, 12.079], [6.843, 3.628, 5.828], [1.815, 5.702, 14.46], [4.902, 7.609, 11.312], [7.894, 7.626, 16.918], [3.424, 7.654, 11.934], [7.858, 10.221, 12.725], [8.656, 5.58, 6.298], [5.612, 6.181, 11.521], [0.212, 9.227, 6.698], [0.34, 3.094, 11.616], [4.4, 2.756, 8.674], [10.099, 2.086, 12.667], [8.275, 7.118, 6.778], [8.668, 7.143, 9.942], [1.431, 8.972, 10.688], [4.267, 8.167, 5.335], [3.259, 9.254, 6.086], [3.869, 7.798, 8.454], [1.657, 8.867, 5.974], [5.261, 3.991, 6.089], [3.941, 0.856, 14.644], [5.832, 8.701, 12.067], [8.113, 5.891, 10.866], [4.216, 2.88, 5.464], [2.707, 10.094, 12.624], [2.596, 0.039, 14.171], [7.082, 5.831, 12.17], [3.711, 3.459, 9.916], [1.594, 2.156, 5.858], [10.28, 0.24, 6.211], [2.362, 7.375, 8.882], [4.811, 7.969, 9.74], [1.137, 7.956, 13.08], [8.092, 7.309, 8.399], [8.383, 1.472, 9.251], [4.506, 2.608, 12.345], [7.112, 2.452, 11.247], [3.715, 9.208, 7.656], [10.355, 1.67, 14.208], [8.231, 8.451, 10.786], [5.203, 6.975, 6.014], [7.472, 6.753, 13.429], [8.313, 3.641, 7.983], [2.379, 7.218, 16.736], [7.173, 9.436, 11.504], [0.012, 2.103, 8.008], [10.297, 7.072, 9.769], [4.516, 6.73, 7.454], [3.172, 1.799, 6.134], [5.078, 5.465, 5.389], [3.427, 1.845, 7.746], [1.871, 2.544, 11.423], [10.015, 3.331, 10.243], [3.462, 0.288, 5.578], [4.916, 3.97, 7.701], [6.767, 4.441, 13.044], [6.628, 10.447, 10.389], [9.313, 2.744, 8.876], [1.958, 4.671, 13.243], [0.502, 9.185, 8.316], [0.413, 2.404, 18.821], [4.268, 4.279, 20.852], [1.791, 2.524, 22.61], [4.6, 6.029, 22.664], [9.85, 2.522, 22.664], [1.791, 6.026, 22.61], [10.332, 4.229, 17.316], [3.915, 5.851, 16.974], [3.157, 9.526, 21.137], [7.04, 9.527, 22.608], [5.745, 7.775, 22.238], [0.494, 4.271, 22.239], [4.268, 0.777, 20.853], [1.74, 7.776, 20.651], [0.493, 7.772, 22.238], [2.96, 5.949, 18.919], [10.328, 8.135, 17.752], [0.496, 0.772, 22.24], [8.408, 9.525, 21.136], [2.766, 1.489, 16.833], [5.568, 5.961, 18.25], [9.52, 0.773, 20.852], [3.57, 2.712, 15.556], [6.99, 7.772, 20.651], [2.678, 9.186, 15.09], [1.791, 9.524, 22.61], [10.064, 8.862, 15.227], [7.042, 6.028, 22.611], [2.338, 4.314, 16.723], [2.538, 9.51, 18.905], [6.739, 4.208, 18.487], [5.736, 2.488, 18.182], [0.04, 0.44, 17.358], [1.607, 7.666, 18.556], [1.477, 4.176, 18.644], [3.156, 6.028, 21.137], [5.743, 0.775, 22.239], [4.599, 9.525, 22.664], [7.038, 2.524, 22.608], [1.097, 7.681, 15.011], [9.084, 9.509, 16.735], [9.851, 6.023, 22.662], [1.74, 4.275, 20.654], [8.036, 6.068, 19.069], [8.407, 2.522, 21.138], [8.407, 6.023, 21.136], [4.597, 2.528, 22.665], [8.008, 0.876, 17.102], [5.066, 7.124, 15.851], [9.071, 0.819, 14.739], [9.518, 4.271, 20.853], [8.21, 2.649, 18.954], [3.157, 2.527, 21.136], [6.99, 0.774, 20.652], [2.878, 2.622, 19.107], [5.742, 4.276, 22.24], [9.544, 2.262, 17.362], [6.987, 4.277, 20.654], [7.778, 4.681, 16.835], [1.74, 0.777, 20.652], [9.518, 7.774, 20.85], [9.41, 6.15, 17.519], [10.3, 6.103, 15.688], [5.643, 9.536, 17.904], [6.692, 0.769, 18.541], [4.832, 4.328, 15.867], [4.269, 7.777, 20.85], [9.85, 9.523, 22.663], [1.827, 0.918, 18.459], [0.415, 5.987, 18.903], [6.745, 7.808, 18.535], [8.026, 9.453, 18.965], [3.09, 4.766, 12.117], [6.694, 5.691, 15.105], [10.373, 2.914, 15.31], [1.198, 0.808, 14.397], [6.966, 9.849, 15.213], [4.92, 9.315, 15.753], [6.229, 2.784, 12.663], [0.76, 4.545, 15.683], [0.518, 4.476, 12.496], [6.672, 1.761, 14.015]]}, "structure_after_r2SCAN": {"cell_angstrom": [10.5, 10.5, 28.0], "elements": "Si Si O O O O Si Si O Si Si Si O O Si O O O O O Si Si Si O Si Si O O Si Si O Si O O O O O Si Si O O O O O O O O O O O Si O Si O O O Si O O O Si O O O O O O O O Si Si O O O O O O O O Hf Hf O Hf Hf O O Hf O O Hf Hf O O O Hf O O O O O O O Hf O O Hf Hf Hf Hf O O Hf Hf O O O Hf Hf O O O O O O Hf O O Hf Hf O O O O Hf O O Hf O O O Hf O Hf O O Dy O O O Dy Al Al O O", "tags": "0101000101110111110101010110000011101111000110111011010110100001100110101222221122222221122112121212111111122221122122211121221212122111112211111111111111", "positions_angstrom": [[0.085, 1.847, 6.407], [1.022, 8.132, 9.412], [5.733, 1.923, 9.069], [2.18, 3.497, 14.167], [9.48, 2.924, 5.775], [9.494, 8.159, 6.346], [8.336, 3.964, 6.402], [7.505, 0.514, 14.083], [6.788, 7.422, 6.117], [3.268, 3.391, 11.453], [6.944, 1.532, 10.037], [2.144, 8.826, 12.076], [6.843, 3.628, 5.828], [1.591, 5.856, 14.419], [4.87, 7.691, 11.342], [7.558, 7.808, 16.873], [3.421, 7.818, 12.032], [7.9, 10.261, 12.718], [8.656, 5.58, 6.298], [5.543, 6.246, 11.567], [0.212, 9.227, 6.698], [0.259, 3.204, 11.595], [4.4, 2.756, 8.674], [9.983, 2.215, 12.639], [8.275, 7.118, 6.778], [8.662, 7.182, 9.948], [1.494, 9.06, 10.639], [4.267, 8.167, 5.335], [3.259, 9.254, 6.086], [3.869, 7.798, 8.454], [1.657, 8.867, 5.974], [5.261, 3.991, 6.089], [3.774, 1.035, 14.748], [5.843, 8.759, 12.083], [8.063, 5.967, 10.906], [4.216, 2.88, 5.464], [2.648, 10.276, 12.636], [2.459, 0.215, 14.181], [7.021, 5.895, 12.2], [3.694, 3.471, 9.914], [1.594, 2.156, 5.858], [10.28, 0.24, 6.211], [2.362, 7.375, 8.882], [4.778, 8.002, 9.764], [1.049, 8.164, 13.034], [8.092, 7.309, 8.399], [8.391, 1.494, 9.319], [4.398, 2.748, 12.374], [7.038, 2.55, 11.248], [3.715, 9.208, 7.656], [10.23, 1.854, 14.191], [8.226, 8.515, 10.757], [5.203, 6.975, 6.014], [7.379, 6.825, 13.465], [8.313, 3.641, 7.983], [2.055, 7.438, 16.722], [7.182, 9.484, 11.502], [0.012, 2.103, 8.008], [10.3, 7.124, 9.826], [4.516, 6.73, 7.454], [3.172, 1.799, 6.134], [5.078, 5.465, 5.389], [3.427, 1.845, 7.746], [1.79, 2.662, 11.425], [9.981, 3.422, 10.205], [3.462, 0.288, 5.578], [4.916, 3.97, 7.701], [6.666, 4.513, 13.084], [6.601, 10.516, 10.438], [9.313, 2.744, 8.876], [1.828, 4.808, 13.218], [0.502, 9.185, 8.316], [0.013, 2.627, 18.795], [3.832, 4.495, 20.828], [1.356, 2.739, 22.586], [4.165, 6.244, 22.639], [9.415, 2.737, 22.64], [1.356, 6.242, 22.586], [9.991, 4.433, 17.256], [3.588, 6.074, 16.956], [2.722, 9.741, 21.112], [6.605, 9.743, 22.584], [5.31, 7.99, 22.214], [0.058, 4.487, 22.215], [3.832, 0.992, 20.829], [1.305, 7.992, 20.627], [0.058, 7.988, 22.214], [2.584, 6.168, 18.904], [9.946, 8.34, 17.754], [0.061, 0.988, 22.215], [7.973, 9.74, 21.112], [2.332, 1.714, 16.818], [5.21, 6.188, 18.248], [9.085, 0.989, 20.828], [3.318, 2.893, 15.634], [6.555, 7.988, 20.627], [2.524, 9.34, 15.065], [1.356, 9.74, 22.586], [9.884, 9.067, 15.207], [6.606, 6.243, 22.587], [2.025, 4.54, 16.704], [2.136, 9.721, 18.902], [6.355, 4.392, 18.444], [5.353, 2.674, 18.114], [-0.338, 0.655, 17.345], [1.229, 7.879, 18.528], [1.11, 4.382, 18.61], [2.721, 6.244, 21.113], [5.308, 0.99, 22.215], [4.164, 9.741, 22.639], [6.603, 2.74, 22.584], [0.894, 7.869, 14.949], [8.772, 9.702, 16.624], [9.416, 6.238, 22.637], [1.305, 4.491, 20.629], [7.677, 6.282, 19.034], [7.972, 2.738, 21.114], [7.972, 6.239, 21.112], [4.162, 2.744, 22.641], [7.648, 1.095, 17.051], [4.772, 7.293, 15.801], [8.939, 1.016, 14.752], [9.082, 4.486, 20.829], [7.812, 2.858, 18.925], [2.722, 2.743, 21.112], [6.555, 0.99, 20.628], [2.477, 2.838, 19.086], [5.307, 4.492, 22.216], [9.178, 2.481, 17.321], [6.552, 4.492, 20.63], [7.448, 4.855, 16.819], [1.305, 0.993, 20.628], [9.083, 7.99, 20.825], [9.074, 6.358, 17.474], [10.05, 6.326, 15.667], [5.329, 9.73, 17.764], [6.342, 0.962, 18.486], [4.564, 4.521, 15.939], [3.834, 7.993, 20.826], [9.415, 9.738, 22.639], [1.416, 1.12, 18.432], [0.047, 6.189, 18.868], [6.412, 7.999, 18.496], [7.617, 9.674, 18.962], [2.967, 4.899, 12.086], [6.403, 5.848, 15.089], [10.204, 3.123, 15.25], [1.058, 0.976, 14.382], [6.959, 9.924, 15.18], [4.808, 9.469, 15.621], [6.118, 2.874, 12.643], [0.471, 4.77, 15.655], [0.402, 4.597, 12.454], [6.527, 1.765, 13.936]]}, "notes_on_the_results": {"known_limit": "Where our DFT code holds a lanthanide's 4f shell in the core, it uses pslibrary's PAW files with an added f projector. That projector was set by agreement with VASP, so a repeat in VASP isn't wholly independent. "}, "run_times": ["melt and quench of 2 cells with the learned potential PET-MAD, 64 runs (154 atoms): 1,965 to 4,939 s each on 4 vCPUs (AMD EPYC, Intel Xeon).", "r²SCAN relaxation in our DFT code, 126 runs (154 atoms): 100 to 594 s each on 16 vCPUs (AMD EPYC, Intel Xeon).", "HSE06 single point in our DFT code, 4 runs (154 atoms): 413 to 609 s each on 16 vCPUs (AMD EPYC)."]}